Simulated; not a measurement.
{"formula": "Rb2K3F5", "space_group": "C2/m", "property": "spin–orbit splittings at the band edges", "method": {"name": "r²SCAN with spin–orbit coupling", "program": "dft", "known_error": "In our tests on 11 semiconductors with no atom heavier than tellurium, r²SCAN's split-off energies were typically 5% under the measured ones (in Carrier and Wei, arXiv:cond-mat/0403409), while its gaps are usually too narrow, and its spin splittings have had only one test against measurement (Sakano et al., arXiv:1205.3005)."}, "notes": ["The bands, and so the gap, were made self-consistent with spin–orbit coupling, with no atom moved.", "The crystal has an inversion, which with time reversal keeps every level twofold, so no band's spins are split.", "The remaining notes are on the crystal's structure and ground state.", "The gap of a halide in r²SCAN is typically 25 to 35% too narrow, by our tests."], "structure": {"cell": {"a": 13.678, "b": 3.78, "c": 9.846, "beta": 126.06}, "sites": [["Rb", "4i", 0.1755, 0, 0.7725], ["K", "2a", 0, 0, 0], ["K", "4i", 0.3871, 0, 0.6245], ["F", "2d", 0, 0.5, 0.5], ["F", "4i", 0.2028, 0, 0.3068], ["F", "4i", 0.4054, 0, 0.0865]], "relaxed_in": "r²SCAN", "starting_structure": "a calculated one from the Alexandria database"}, "values": {"r²SCAN_gap_without_the_coupling_eV": 6.25, "r²SCAN_gap_with_the_coupling_eV": 6.25, "valence_top_at": "Γ", "conduction_bottom_at": "Γ", "valence_spin_splitting_meV": 0, "valence_spin_splitting_coefficient_α_eV_Å": 0, "conduction_spin_splitting_meV": 0, "conduction_spin_splitting_coefficient_α_eV_Å": 0}, "ground_state": {"method": "r²SCAN", "program": "dft", "energy_above_hull_meV_per_atom": 41, "magnetic_order": "none"}, "notes_on_the_results": {"notes": ["Without the coupling, neither edge is a threefold level that lies clear of the other bands, so no split-off energy is given."]}, "run_times": {"this_property": ["r²SCAN+SOC single point with band energies (10 atoms, 48 k-points, with a search for the band edges over many further k-points): 5 s on 16 vCPUs (AMD EPYC)."]}}